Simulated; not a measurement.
{"formula": "Sr3CaN2I2", "space_group": "Cm", "property": "orbital make-up of the electronic states", "method": {"name": "r²SCAN+rVV10, with Löwdin's projections of the states", "program": "our DFT code", "known_error": "In our tests on 61 crystals, our DFT code and VASP agreed within 0.05 eV on a centre and 1 point on a share nine times in ten, but another choice of orbitals often changes a share by 10 to 60% of itself, and typically moves a centre by 0.1 eV, or by 0.3 for an early metal's d and 0.7 for a metal's p."}, "notes": ["Our DFT code projects the states on free atoms' orbitals, made orthogonal by Löwdin's method, and our own script averages over energy, so counts and shares are approximate.", "A shell's centre is the mean energy of the middle 80% of its filled states, over all its element's atoms, and its marks are the means around their 10% and 90% points. Its count includes its share of the bonds, so a formally empty shell has one too.", "What a shell has below the lowest energy that is counted, as in the 2s bands of N, O and F, is left out, so its count can be short.", "Energies are from the valence-band top, and states are counted down to −12 eV. A shell may have gaps between its marks, so its centre is a mean and needn't be a level. Weight in a distant band can pull a mark far out, and the centre too.", "The shares of the highest filled and the lowest empty state are means over any states that are degenerate with them. Those within 0.3 eV can differ, since a flatter band nearby can outweigh that state.", "The rest of the states lies in shells that aren't named, such as most elements' outer s, or in no orbital, as between the atoms. Most metals' empty p shells aren't projected on, so their neighbours' counts and shares take in part of that weight.", "The empty d shells of Sr and Ca are projected on for the shares, and not for the counts.", "The d shells of Sr and Ca are wide enough to take in part of the neighbours' states, so their weight in the filled states can be too high.", "These states are calculated without spin–orbit coupling, which would split I 5p.", "The remaining notes are on the crystal's structure and ground state.", "The gap in r²SCAN+rVV10 is typically 20 to 30% too narrow, by our tests."], "values": {"filled_shells": {"N 2p": {"electrons_per_atom": 4.9, "centre_eV": -0.36, "lower_mark_eV": -0.9, "upper_mark_eV": -0.1}, "I 5p": {"electrons_per_atom": 5.7, "centre_eV": -3.25, "lower_mark_eV": -4.3, "upper_mark_eV": -1.8}}, "shares_within_0.3_eV_of_the_valence_band_top_percent": {"N 2p": 75, "Sr 4d": 15, "Ca 3d": 4, "I 5p": 1, "the rest": 4}, "shares_within_0.3_eV_of_the_conduction_band_bottom_percent": {"Sr 4d": 72, "Ca 3d": 16, "N 2p": 1, "I 5p": 1, "the rest": 9}, "shares_of_the_highest_filled_state_percent": {"N 2p": 80, "Sr 4d": 11, "Ca 3d": 3, "I 5p": 1, "the rest": 5}, "shares_of_the_lowest_empty_state_percent": {"Sr 4d": 74, "Ca 3d": 17, "the rest": 8}}, "structure": {"cell": {"a": 15.356, "b": 3.943, "c": 6.832, "beta": 98.36}, "sites": [["Sr", "2a", 0, 0, 0], ["Sr", "2a", 0.1747, 0, 0.7257], ["Sr", "2a", 0.503, 0, 0.499], ["Ca", "2a", 0.6655, 0, 0.216], ["N", "2a", 0.0894, 0, 0.3551], ["N", "2a", 0.5883, 0, 0.8691], ["I", "2a", 0.3312, 0, 0.1166], ["I", "2a", 0.8361, 0, 0.6065]], "relaxed_in": "r²SCAN+rVV10", "starting_structure": "a calculated one, made by putting other elements into a structure from the Materials Project or the Crystallography Open Database and relaxing it with the learned potential PET-OMat"}, "ground_state": {"method": "r²SCAN+rVV10", "program": "our DFT code", "energy_above_hull_meV_per_atom": 10, "magnetic_order": "none"}, "run_times": {"this_property": ["Our DFT code, r²SCAN+rVV10 single point with density of states, 2 runs (8 atoms, 196 k-points, 1,800-point k-mesh for the density of states): 41 to 46 s each on 16 vCPUs (AMD EPYC).", "Of these, the runs added for the analysis of the shells (methods run: r²SCAN+rVV10) used 12 vCPU-minutes.", "Of these, the runs added for the analysis of the band edges (methods run: r²SCAN+rVV10) used 11 vCPU-minutes.", "A calculation may also rest on runs that weren't added for it."]}}